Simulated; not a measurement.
{"material": "amorphous Si₄₉Al₃₄Mg₁₇ oxide", "nominal_atomic_percent": {"Al": 12.78, "Mg": 6.39, "O": 62.41, "Si": 18.42}, "how_its_cells_were_made": "The learned potential PET-MAD-S 1.6 cooled 6 melts of about 97 atoms (starting temperature 3600 to 4300 K) at 80 to 94 K/ps, with its pressure corrected to DFT's, to 45% of their starting temperature, and then to 300 K in a few ps. VASP, in r²SCAN+rVV10 without spin, then relaxed each glass's atoms and volume at 0 K. Springs kept the hot anions from pairing. So fast a quench leaves more disorder than a real glass has, and the composition may really crystallise or unmix.", "cell": "Number 2 of 6. One cell's values scatter about the glass's.", "atoms_in_the_cell": {"Al": 12, "Mg": 6, "O": 60, "Si": 18}, "structure": {"method": "A learned potential's quench, last relaxed in r²SCAN+rVV10 by our DFT code.", "cubic_cell_side_angstrom": 10.614, "positions_angstrom": {"Al": [[10.35, 6.55, 9.3], [0.36, 1.86, 8.95], [7.4, 8.78, 3.03], [9.16, 10.07, 5.27], [6.16, 2.98, 8.6], [1.18, 6.8, 3.46], [7.1, 9.8, 0.55], [5.99, 8.84, 8.48], [4.17, 2.04, 6.72], [7.19, 7.63, 5.91], [4.12, 0.28, 0.29], [9.57, 0.05, 2.18]], "Mg": [[4.54, 7.83, 0.7], [0.9, 1.66, 3.26], [9.06, 3.58, 8.05], [9.27, 2.37, 5.16], [5.19, 5.18, 10.52], [3.49, 0.3, 4.8]], "O": [[2.66, 2.89, 6.45], [3.46, 10.52, 9.37], [1.88, 2.5, 9.18], [3.44, 4.41, 9.88], [0.4, 7.03, 7.41], [8.28, 0.84, 5.98], [3.63, 1.96, 0.47], [0.0, 2.4, 7.29], [8.96, 5.59, 8.49], [4.5, 1.93, 4.78], [4.41, 2.52, 8.53], [0.7, 4.69, 6.49], [6.03, 3.29, 10.46], [1.87, 9.22, 7.64], [1.67, 6.78, 5.16], [6.44, 4.72, 8.25], [7.06, 7.41, 7.79], [10.38, 1.57, 1.64], [3.95, 4.01, 3.24], [7.62, 6.08, 5.37], [4.43, 8.68, 7.81], [8.64, 4.03, 3.9], [10.0, 4.07, 1.67], [6.14, 3.98, 4.69], [5.72, 8.41, 2.95], [10.07, 9.37, 6.53], [10.31, 9.6, 1.02], [3.57, 0.34, 6.74], [8.09, 8.75, 4.69], [2.25, 5.81, 2.51], [10.16, 6.2, 3.32], [1.3, 5.97, 9.7], [7.67, 8.1, 1.39], [9.88, 2.91, 9.89], [1.43, 8.42, 2.82], [9.53, 6.65, 0.21], [0.13, 0.22, 9.26], [7.72, 2.02, 8.47], [5.84, 8.93, 10.25], [7.82, 10.32, 2.23], [3.6, 9.1, 4.08], [2.78, 5.88, 7.56], [5.97, 2.01, 6.88], [10.3, 8.44, 9.11], [8.34, 10.02, 10.0], [8.03, 2.29, 1.09], [7.9, 5.6, 2.01], [3.54, 9.55, 1.4], [6.99, 6.26, 10.2], [9.92, 0.29, 3.9], [0.56, 2.67, 4.82], [2.28, 0.38, 3.24], [5.62, 8.2, 5.55], [5.94, 0.68, 0.58], [3.98, 6.78, 9.79], [8.28, 3.65, 6.29], [5.89, 2.46, 2.52], [4.27, 6.48, 4.08], [6.81, 10.15, 7.66], [4.77, 6.01, 1.59]], "Si": [[5.12, 3.07, 3.82], [0.39, 8.67, 7.59], [2.6, 9.48, 2.76], [6.41, 2.22, 1.02], [9.56, 2.75, 0.86], [2.82, 5.84, 9.21], [9.26, 5.04, 2.74], [1.5, 6.09, 6.56], [7.6, 4.51, 5.13], [7.38, 5.98, 8.6], [3.79, 5.57, 2.8], [4.81, 7.98, 4.21], [9.91, 9.76, 10.09], [1.11, 3.13, 6.27], [8.07, 6.66, 0.8], [7.23, 1.02, 7.24], [3.36, 9.83, 7.93], [3.31, 2.78, 9.74]]}}, "density": {"method": "The volume that VASP's r²SCAN+rVV10 gave after the learned potential's quench.", "known_error": "It was 4% from the measured density (root mean square) in 45 oxide glasses and dense films.", "g_per_cm3": 2.69}, "thermal_conductivity": {"method": "Calculated by the harmonic theory of Allen and Feldman, in r²SCAN+rVV10 without spin, by our plane-wave PAW DFT code. That relaxed the cell's atoms again at its volume, to 0.003 eV/Å, and found its force constants by perturbation theory, at 500 eV and Γ. They were interpolated to 4×4×4 wavevectors, with the long-ranged forces of the Born charges. A mode's diffusivity sums its couplings to the others by the heat flux, and we gave that sum's delta function a Gaussian's standard deviation of 1.5 meV, which is four spacings of the lower half of the modes. The modes have Bose–Einstein statistics, and the structure is frozen at every temperature. Anharmonicity, the long free paths of sound waves, any electrons' heat and a film's interfaces are left out.", "known_error": "It usually reads low, and it failed its check on films. For about 55 bulk oxide glasses at room temperature, it gave a median 0.8 of the measured value, and 0.65 to 1.1 for eight in ten. About a quarter of those were measured as diffusivities, which we multiplied by our own heat capacities. For 19 oxide and nitride films the median was 0.8 too, but that range was 0.5 to 1.6, and it predicted the changes between one laboratory's films no better than assuming none. In–Zn and In–Ga–Zn oxides read 0.45 to 0.75, and no oxide of Hf or Zr could be checked. Other temperatures are nearly unchecked, and the cold values can be much lower still, as Si₃N₄'s was at 100 K.", "at_300_k_w_per_m_k": 1.14, "along_x_y_and_z_at_300_k_w_per_m_k": [1.08, 1.18, 1.18], "by_temperature_w_per_m_k": {"100 K": 0.522, "150 K": 0.763, "200 K": 0.933, "250 K": 1.06, "300 K": 1.14, "400 K": 1.26, "500 K": 1.33, "600 K": 1.38}}, "dielectric_response": {"method": "Perturbation theory in r²SCAN+rVV10 by our DFT code, on a shifted 2×2×2 mesh, with the ions' part from the harmonic modes at Γ. One soft mode can dominate that part in a cell.", "known_error": "These weren't themselves checked against measurements. In 356 oxide cells both constants were a median 2% above those of a method in VASP, whose static constant erred by about 25% against measured oxides. That one was 1.6 to 1.8 times too high for five of nine films with much La or Zr, and only 0.4 to 0.6 of the four highest measured constants, those of Nb₂O₅, SrTa₂O₆, LaLuO₃ and a bismuth borate.", "electronic_dielectric_constant": 2.48, "static_dielectric_constant": 6.14, "mean_born_charges_e": {"Al": 2.74, "Mg": 2.03, "O": -1.7, "Si": 3.15}}, "run_times": ["r²SCAN+rVV10 relaxation, perturbation theory with a field and Allen–Feldman sums in our DFT code (96 atoms): 294 s on 16 vCPUs (AMD EPYC)."]}